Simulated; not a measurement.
{"formula": "VFePt6", "space_group": "P4/mmm", "property": "optical response and colour of a metal", "method": {"name": "r²SCAN", "program": "dft", "known_error": "In our tests on 21 metals, its reflectance near 633 nm missed the measured one by 4 percentage points in the median, but by 19 to 28 in copper, TiN and AuAl₂, and in an earlier test by 38 in VN."}, "notes": ["The spectrum is that of independent particles, without local fields or spin–orbit coupling. The free electrons' damping isn't calculated, but taken as 0.1 eV. The transitions between bands are smeared by 0.1 eV, and their lifetimes, which would smooth peaks and dips, are left out.", "A reflectance is a flat surface's at normal incidence, and the colour is that of its mirror reflection in daylight. They and ε are means over polarisations. The film is free-standing and has that mean ε, and the sunlight is AM1.5G. The sphere is far smaller than the wavelength, and a value for a range is a mean over photon energy.", "These are the figures of the magnetic order that is given, and can change much with that order. The plasma energy and colour can be far off if the moments are false.", "The lowest plasmon is taken as the first energy at which ε₁ rises through zero with an ε₂ under 2, or under 5 if that zero is sharp.", "The remaining notes are on the crystal's structure and ground state.", "r²SCAN can give a metal moments that are too large, or that the real one lacks, and can choose the wrong order."], "values": {"unscreened_plasma_energy_of_free_electrons_eV": 4.07, "least_unscreened_plasma_energy_over_polarisations_eV": 3.19, "polarisation_of_plasmon_and_onset": "across c", "lowest_plasmon_eV": null, "interband_onset_eV": null, "reflectance_percent": {"450 nm": 65, "550 nm": 65, "633 nm": 71, "650 nm": 71}, "permittivity_at_633_nm": {"ε1": -14, "ε2": 43}, "interband_ε2": {"0.5 eV": 59, "0.75 eV": 58, "1 eV": 56, "1.25 eV": 46, "1.5 eV": 53, "2 eV": 39, "3 eV": 22, "5 eV": 6.0}, "plasmonic_quality_−ε1/ε2_at_633_nm": 0.32, "colour_CIELAB": {"L*": 85, "a*": 3, "b*": 1, "C*": 4}, "sunlight_absorbed_by_an_opaque_piece_percent": 33, "daylight_through_a_10_nm_film_percent": 12, "width_of_hyperbolic_range_eV": 0.0, "absorption_of_a_small_sphere_in_water_um2_per_um3": {"400 to 700 nm": 8.7, "700 to 1350 nm": 2.5}, "mean_interband_ε2_from_800_to_2500_nm": 54}, "structure": {"cell": {"a": 3.89, "c": 7.784}, "sites": [["V", "1a", 0, 0, 0], ["Fe", "1b", 0, 0, 0.5], ["Pt", "1c", 0.5, 0.5, 0], ["Pt", "1d", 0.5, 0.5, 0.5], ["Pt", "4i", 0, 0.5, 0.2491]], "relaxed_in": "r²SCAN", "starting_structure": "a calculated one from the Alexandria database"}, "ground_state": {"method": "r²SCAN", "program": "dft", "energy_above_hull_meV_per_atom": 0, "magnetic_order": "ferromagnetic"}, "notes_on_the_results": {"notes": ["The free electrons' plasma energy is 4.07 eV (4.4 across c and 3.2 along c). The plasmon is given for light polarised across c, where the crystal conducts best. That polarisation's ε₁ first rises through zero at 0.64 eV, but with an ε₂ of 72 that is too damped to count as a plasmon. That polarisation has no plasmon up to 24 eV.", "Up to 8 eV, the mean ε₂ of the transitions between bands has a local peak of 55 at 1.7 eV. For light polarised across c, the ε₂ of the transitions between bands is already over 1 at 0.3 eV, the lowest energy that is looked at, so no onset is given.", "At 633 nm, depending on the polarisation, it reflects 70% across c and 72% along c, a contrast of 2 points.", "The absorption of a small sphere of it in water has no strong, clear peak between 0.5 and 5 eV, but rises to 86 μm² per μm³ by 5 eV. The sphere's plasmon needs ε₁ near −3.5 and a small ε₂.", "From 0.34 eV to 0.63 eV, ε₁ is negative for one polarisation and positive for another, and that is the widest of several such stretches. But to count as hyperbolic it has to be larger in size than ε₂ in both, and no such range is 0.05 eV wide. Within that stretch it comes nearest at 0.47 eV, where ε is −30 + 80i across c and 23 + 64i along c."]}, "run_times": {"this_property": ["r²SCAN single point with independent-particle optics (8 atoms, 784 k-points, 196-point k-mesh for the optics, 150 bands, k·p interpolation between the k-points, spin-polarised): 2.7 min on 4 vCPUs (AMD EPYC)."]}}